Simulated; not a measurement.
{"formula": "LaTi2Zn9", "space_group": "R-3m", "property": "electric field gradients and quadrupole couplings", "method": {"name": "r²SCAN", "program": "dft", "known_error": "In our tests on 74 crystals, none a known magnet or with a U, 83 quadrupole couplings lay typically 10% from the measured ones, but small ones can be far off, and in four salts with nearly degenerate d orbitals Fe's Mössbauer splittings were mostly 1.6 to 3 times too large."}, "notes": ["The gradients are for atoms at rest. Vzz is the tensor's principal value of largest size. A coupling is the size of eQVzz/h, for the isotope's tabulated quadrupole moment Q (Stone, IAEA, INDC(NDS)-0833, 2021). A site's number counts its element's sites in the structure's order.", "The gradients are those of the magnetic state, whose order, uneven filling of the orbitals or slight distortion can give a site a gradient or an asymmetry that the structure's symmetry forbids. Where it makes a site's atoms differ, the largest is given. An NQR line leaves out the hyperfine field of that order, which would split it.", "The remaining notes are on the crystal's structure and ground state.", "r²SCAN can give a metal moments that are too large, or that the real one lacks, and can choose the wrong order."], "caution": "Some of these results are doubtful; see the notes after them.", "structure": {"cell": {"a": 5.19, "c": 25.029}, "sites": [["La", "3a", 0, 0, 0], ["Ti", "6c", 0, 0, 0.1482], ["Zn", "3b", 0, 0, 0.5], ["Zn", "6c", 0, 0, 0.3352], ["Zn", "18h", 0.1629, 0.8371, 0.2459]], "relaxed_in": "r²SCAN", "starting_structure": "a guess, made by putting other elements into a known structure and scaling its cell"}, "values": {"sites": {"La": {"Vzz_1e21_V_per_m2": -1.52, "asymmetry": 0.0, "Vzz_axis": "along c", "isotope": "139La", "quadrupole_coupling_size_MHz": 7.59, "highest_NQR_line_MHz": 1.63}, "Ti": {"Vzz_1e21_V_per_m2": -0.17, "asymmetry": 0.0, "isotope": "49Ti", "quadrupole_coupling_size_MHz": 1.0, "highest_NQR_line_MHz": 0.215}, "Zn1": {"Vzz_1e21_V_per_m2": 1.18, "asymmetry": 0.0, "isotope": "67Zn", "quadrupole_coupling_size_MHz": 3.49, "highest_NQR_line_MHz": 1.05}, "Zn2": {"Vzz_1e21_V_per_m2": -3.36, "asymmetry": 0.0, "isotope": "67Zn", "quadrupole_coupling_size_MHz": 9.91, "highest_NQR_line_MHz": 2.97}, "Zn3": {"Vzz_1e21_V_per_m2": 1.5, "asymmetry": 0.09, "isotope": "67Zn", "quadrupole_coupling_size_MHz": 4.41, "highest_NQR_line_MHz": 1.32}}}, "ground_state": {"method": "r²SCAN", "program": "dft", "energy_above_hull_meV_per_atom": 31, "magnetic_order": "antiferromagnetic", "kind_of_order_is_decided_in_this_method": false}, "notes_on_the_results": {"notes": ["At Ti, Zn1, Zn2 and Zn3, a coarser mesh of k-points may change the gradient by up to a quarter, or by 0.04 × 10²¹ V/m² where it is small.", "The remaining notes are on the crystal's structure and ground state.", "The magnetic order is undecided, since the lowest states are too close to rank with confidence."]}, "run_times": {"this_property": ["r²SCAN single point with electric field gradients, 2 runs (24 atoms, spin-polarised): 77 s (256 k-points) and 2.0 min (675 k-points) on 16 vCPUs (AMD EPYC)."]}}